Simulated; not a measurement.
{"formula": "CeC2", "space_group": "I4/mmm", "property": "relaxed structure and ground state", "method": {"name": "AM05", "program": "VASP 6.6.1", "in_general": "The crystal is relaxed with density functional theory in VASP, a plane-wave PAW code, using AM05, a GGA functional, with spin. DFT starts from a learned potential's guess (PET-MAD or PET-OMat) where that lies near the starting structure, and from the starting structure too where the guess goes far. A few collinear magnetic orders are tried wherever a moment survives, and the relaxation keeps the starting symmetry unless such an order lowers it. All this is at 0 K, for perfectly ordered crystals, without zero-point energy, spin–orbit coupling, a Hubbard U or long-range dispersion forces. VASP gives the energies, forces and stresses, and our own optimiser moves the atoms and the cell, with the stress corrected for the finite cutoff."}, "notes": ["Ce's 4f electrons are in the valence. Functionals often place such levels poorly, and we haven't tested AM05 on them."], "structure": {"cell": {"a": 3.708, "c": 6.254}, "sites": [["Ce", "2a", 0, 0, 0], ["C", "4e", 0, 0, 0.395]], "relaxed_in": "AM05", "starting_structure": "a measured one from the Crystallography Open Database", "before_relaxation": {"space_group": "I4/mmm", "cell": {"a": 3.875, "c": 6.477}, "sites": [["Ce", "2a", 0, 0, 0], ["C", "4e", 0, 0, 0.4011]]}}, "values": {"volume_Å3_per_atom": 14.33, "density_g_per_cm3": 6.34, "band_gap_eV": 0.0, "magnetic_order": "none"}, "measured": ["Measured at an unlisted temperature: a = 3.875 Å and c = 6.477 Å (Atoji, Journal of Chemical Physics 46, 1891, 1967; COD 1528322). The relaxed volume is 11.6% smaller. In the measured cell, the relaxed fractional coordinates put every atom within 0.04 Å of its measured place. One C atom's nearest C in the measured crystal lies at 1.28 Å, and in the relaxed one those two lie 1.31 Å apart. Either the calculation or the measurement may be at fault, since published coordinates are often much less sure than the cell."], "notes_on_the_results": {"notes": ["Relaxed CeC₂: space group I4/mmm, 3 atoms in the primitive cell, 14.33 Å³ per atom, 6.34 g/cm³", "Neighbours: Ce has 10 C (2 at 2.47 and 8 at 2.70 Å) and 4 Ce at 3.71 Å. C has 1 C at 1.31 Å and 5 Ce (1 at 2.47 and 4 at 2.70 Å).", "Elemental C couldn't be calculated in AM05, so there is no formation energy.", "Magnetism: no moments. No lower state came from starting with parallel spins.", "Band gap (AM05): none, so it is a metal. The density of states at the Fermi level, averaged over about 0.1 eV, is 1.11 per eV per atom."]}, "run_times": {"this_calculation": ["VASP, AM05 single point, 3 runs (3 atoms, light settings): from 19 s (5×5×5 k-mesh, spin-polarised) to 27 s (576 k-points) on 16 vCPUs, summing to 66 s.", "The learned potential PET-OMat, finite-difference Hessian to precondition DFT's relaxation, 2 runs (3 atoms): 11 s each on 4 vCPUs (AMD EPYC).", "VASP, AM05 relaxation, 2 runs (3 atoms): 37 s (432 k-points, 4 steps) and 73 s (2,400 k-points, 3 steps) on 16 vCPUs (AMD EPYC).", "VASP, AM05 single point with band energies (3 atoms, 1,024 k-points, bands at 219 k-points): 28 s on 16 vCPUs (AMD EPYC).", "Together these used 56 vCPU-minutes."]}}